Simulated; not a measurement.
{"formula": "Rb2KYCl6", "space_group": "P2_1/c", "property": "relaxed structure and formation energy", "method": {"name": "r²SCAN+rVV10", "program": "dft"}, "notes": ["A learned potential took the relaxation's first steps, and DFT finished it. No distortion of lower symmetry was looked for, except any that an order of spins or orbitals brings, so the crystal may be unstable against one.", "The hull is built from a list of measured and predicted phases of these elements, in the same method. Most of those were relaxed by a learned potential and then loosely by DFT, which in a few left the potential's cell as it was.", "In our tests the cohesive energies of 22 transition metals missed by 0.4 eV per atom on average, and a compound carries its elements' errors in proportion.", "A label such as Cl1 counts that element's sites, in the structure's order.", "The formation energy is relative to bcc Rb, bcc K, hcp Y (ferromagnetic in r²SCAN+rVV10, unlike the real metal; the moments lower that metal by about 40 meV per Y atom) and Cl₂ molecules.", "Our list of phases has no other structure of this formula, so none was compared.", "The gap of a halide in r²SCAN+rVV10 is typically 25 to 35% too narrow, by our tests."], "structure": {"cell": {"a": 7.408, "b": 7.966, "c": 12.972, "beta": 123.9}, "sites": [["Rb", "4e", 0.222, 0.0757, 0.7496], ["K", "2a", 0, 0, 0], ["Y", "2d", 0.5, 0, 0.5], ["Cl", "4e", 0.1603, 0.1767, 0.4523], ["Cl", "4e", 0.2735, 0.7189, 0.4439], ["Cl", "4e", 0.3719, 0.0336, 0.2671]], "relaxed_in": "r²SCAN+rVV10", "before_relaxation": {"source": "a calculated one from the Alexandria database", "space_group": "P2_1/c", "cell": {"a": 7.706, "b": 8.078, "c": 13.384, "beta": 124.59}, "sites": [["Rb", "4e", 0.2241, 0.0662, 0.7466], ["K", "2a", 0, 0, 0], ["Y", "2d", 0.5, 0, 0.5], ["Cl", "4e", 0.1735, 0.1825, 0.4515], ["Cl", "4e", 0.2646, 0.7274, 0.4399], ["Cl", "4e", 0.3766, 0.038, 0.2714]]}}, "values": {"formation_energy_eV_per_atom": -2.513, "energy_above_hull_meV_per_atom": 9, "cohesive_energy_eV_per_atom": 3.99, "band_gap_eV": 5.91, "gap_is_direct": false, "least_direct_gap_eV": 5.98, "density_g_per_cm3": 2.67, "volume_Å3_per_atom": 31.77, "magnetic_order": "none", "dimensions_of_bonding": 3, "is_polar": false, "nearest_neighbours_Å": {"Y–Cl": 2.63, "K–Cl": 3.0, "Rb–Cl": 3.25}, "neighbours": {"Rb": "8 Cl at 3.25 to 3.81 Å [1 more Cl at 4.37 Å]", "K": "6 Cl (2 at 3.00, 2 at 3.04 and 2 at 3.05 Å) [KCl₆ octahedron]", "Y": "6 Cl (2 at 2.63 and 4 at 2.64 Å) [YCl₆ octahedron]", "Cl1": "1 Y at 2.64 Å, 1 K at 3.04 Å and 3 Rb (1 at 3.26, 1 at 3.51 and 1 at 3.71 Å)", "Cl2": "1 Y at 2.64 Å, 1 K at 3.05 Å and 3 Rb (1 at 3.31, 1 at 3.49 and 1 at 3.81 Å)", "Cl3": "1 Y at 2.63 Å, 1 K at 3.00 Å and 2 Rb at 3.25 and 3.27 Å"}, "lowest_mixture_of_other_formulas": [{"formula": "Rb3YCl6", "space_group": "C2/c", "share_of_atoms": 0.667, "formation_energy_eV_per_atom": -2.525, "structure_is_from": "the Materials Project"}, {"formula": "K2YCl5", "space_group": "Pnma", "share_of_atoms": 0.267, "formation_energy_eV_per_atom": -2.572, "structure_is_from": "the Materials Project"}, {"formula": "KCl", "space_group": "Fm-3m", "share_of_atoms": 0.067, "formation_energy_eV_per_atom": -2.288, "structure_is_from": "the Materials Project"}], "energy_above_that_mixture_meV_per_atom": 9}, "notes_on_the_results": {"notes": ["The relaxed crystal is itself among the listed phases, one from Alexandria.", "No moments survive from a start with parallel spins.", "The band gap is indirect, from the zone-boundary point k = (0, 0.5, 0.5) to Γ. The least direct gap lies at the zone-boundary point k = (0.5, 0, 0). Here k is in the reciprocal axes of the conventional cell."], "on_the_method": {"known_error": "On compounds with a large volume per atom in our tests, it missed measured formation enthalpies by 0.06 eV per atom and volumes by 1.7% on average. Its competing phases and elements may have used any of our builds. Put on one zero, their energies agreed within 0.13 meV per atom in nine of ten, but about one magnetic run in fifty ended in another state."}}, "run_times": {"relaxation_and_ground_state": ["The learned potential PET-MAD, first guess at the structure, which DFT may not use (20 atoms): 13 s on 4 vCPUs (AMD EPYC).", "r²SCAN+rVV10 single point, 2 runs (20 atoms): 7 s (18 k-points, spin-polarised) and 10 s (72 k-points) on 16 vCPUs (AMD EPYC).", "r²SCAN+rVV10 relaxation (20 atoms, 18 k-points, 5 steps): 7 s on 16 vCPUs (AMD EPYC).", "r²SCAN+rVV10 single point with band energies, 2 runs (20 atoms, 18 k-points): 10 s (bands at 51 k-points) and 16 s (bands at 69 k-points) on 16 vCPUs (AMD EPYC).", "Together these used 14 vCPU-minutes."]}}